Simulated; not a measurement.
{"formula": "K3Sm3ThSe8", "space_group": "R-3m", "property": "effective masses", "method": {"name": "r²SCAN+rVV10 without spin–orbit coupling or phonons, as the bare bands' conductivity masses, averaged over each edge's carriers at 300 K", "program": "Our DFT code and BoltzTraP2 26.3.1", "known_error": "We have no test on the bands of thorium, whose masses depend strongly on the functional."}, "notes": ["A carrier's mass is the harmonic mean over directions.", "The distance to the next band is the least at one k-point, among the states within 0.1 eV of the edge.", "Real 4f levels, which are left out, can lie within the gap, and then take the place of a band edge.", "Spin–orbit coupling splits a degenerate valence top, and can make the holes' density-of-states mass lighter.", "In reality an actinide's 5f bands are much changed by spin–orbit coupling and by correlation, which are left out, so the figures for any edge that is made of them are only a rough guide.", "The remaining notes are on the crystal's structure and ground state.", "Sm is calculated as trivalent, with its 4f electrons held in the core, so their moment and levels are left out. Its PAW file is pslibrary's, regenerated with an added f projector that was set by agreement with VASP.", "Sm's empty 4f level may really lie below the conduction band, and narrow the gap.", "The gap in r²SCAN+rVV10 is usually too narrow, unless a real 4f level lies inside it.", "With spin–orbit coupling a gap in r²SCAN+rVV10 is usually too narrow, so it needn't be nearer the real one than the gap without.", "The ground state's values with spin–orbit coupling are our DFT code's without it, plus the changes that VASP finds in r²SCAN, since our DFT code can't add it with our PAW files that hold 4f electrons in the core."], "caution": "The crystal's structure or ground state is in some doubt; see the notes after the results.", "structure": {"cell": {"a": 8.495, "c": 22.881}, "sites": [["K", "9d", 0.5, 0, 0.5], ["Sm", "9e", 0.5, 0, 0], ["Th", "3a", 0, 0, 0], ["Se", "6c", 0, 0, 0.2632], ["Se", "18h", 0.1662, 0.8338, 0.0696]], "relaxed_in": "r²SCAN+rVV10", "starting_structure": "a calculated one from the Alexandria database"}, "values": {"electron_mass_mₑ": 0.71, "electron_masses_by_direction_mₑ": {"in the ab plane": 0.64, "along c": 0.9}, "electron_density_of_states_mass_mₑ": 0.66, "effective_density_of_conduction_states_at_300_K_per_cm3": 1.4e+19, "conduction_bottom_at": "Γ", "distance_to_the_next_conduction_band_eV": 0.11, "hole_mass_mₑ": 0.99, "hole_masses_by_direction_mₑ": {"in the ab plane": 0.69, "along c": 7.2}, "hole_density_of_states_mass_mₑ": 2.0, "effective_density_of_valence_states_at_300_K_per_cm3": 7.3e+19, "valence_top_at": "Γ", "distance_to_the_next_valence_band_eV": 0.0}, "ground_state": {"method": "r²SCAN+rVV10", "program": "our DFT code", "energy_above_hull_meV_per_atom": 24, "magnetic_order_without_4f_moments": "none"}, "notes_on_the_results": {"notes": ["Two bands meet at the valence top, to within 5 meV.", "The remaining notes are on the crystal's structure and ground state.", "The ground state's band edges weren't searched for again with spin–orbit coupling, so its gap with that may be too wide."]}, "run_times": {"this_property": ["Our DFT code, r²SCAN+rVV10 single point with band energies, 6 runs (15 atoms, 25 k-points): from 4 s (bands at 19 k-points) to 54 s (bands at 320 k-points) on 16 vCPUs, summing to 2.8 min.", "BoltzTraP2, band interpolation and Boltzmann transport (15 atoms, 8 bands, 464 irreducible k-points): 14 s on 4 vCPUs (AMD EPYC).", "Together these used 45 vCPU-minutes."]}}